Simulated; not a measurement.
{"formula": "CdZnTe2", "space_group": "R3m", "property": "band gap under pressure", "method": {"name": "r²SCAN+rVV10, from cells of slightly less and more volume with the shape and atoms relaxed, at 0 K", "program": "dft", "known_error": "In our tests of r²SCAN on nine mostly stiff crystals without moments, the gap's dE/d ln V was on average 1.0 eV from the measured one and its dE/dP 7 meV per GPa, though a soft crystal's error per GPa can be many times that."}, "notes": ["The slopes leave out spin–orbit coupling, which can change them.", "The remaining notes are on the crystal's structure and ground state.", "The gap in r²SCAN+rVV10 is typically 20 to 30% too narrow, by our tests.", "With spin–orbit coupling a gap in r²SCAN+rVV10 is usually too narrow, so it needn't be nearer the real one than the gap without."], "structure": {"cell": {"a": 4.446, "c": 21.933}, "sites": [["Cd", "3a", 0, 0, 0], ["Zn", "3a", 0, 0, 0.4977], ["Te", "3a", 0, 0, 0.128], ["Te", "3a", 0, 0, 0.6176]], "relaxed_in": "r²SCAN+rVV10", "starting_structure": "a calculated one from the Alexandria database"}, "values": {"gap_slope_with_pressure_meV_per_GPa": 66.4, "gap_slope_with_log_volume_eV": -3.07, "least_direct_gap_slope_with_log_volume_eV": -3.07, "hydrostatic_bulk_modulus_GPa": 46.2}, "ground_state": {"method": "r²SCAN+rVV10", "program": "dft", "energy_above_hull_meV_per_atom": 21, "band_gap_eV": 1.24, "band_gap_with_spin_orbit_eV": 0.97, "magnetic_order": "none"}, "notes_on_the_results": {"notes": ["With 2% less and more volume (steps of 0.02 in ln V), and the shape and atoms relaxed, the pressure changes by +0.97 and −0.88 GPa, which is a bulk modulus of 46.2 GPa. Each 1% of volume changes a by 0.36% and c by 0.29%.", "The r²SCAN+rVV10 gap changes by +61 meV when squeezed and by −61 meV when stretched, so dE/d ln V is −3.07 eV and dE/dP is 66.4 meV per GPa.", "The gap stays direct, so the least direct gap has nearly the same slope.", "The remaining notes are on the crystal's structure and ground state.", "Another structure of this formula, one from the Materials Project in space group I-42d, lies 18 meV per atom below the crystal."]}, "run_times": {"this_property": ["r²SCAN+rVV10 relaxation in a fixed cell, 5 runs (4 atoms, 338 k-points): from 10 s (2 steps) to 18 s (3 steps) on 4 vCPUs (AMD EPYC), summing to 67 s.", "r²SCAN+rVV10 single point with band energies, 3 runs (4 atoms, bands at 39 k-points): from 9 s (108 k-points) to 9 s (75 k-points) on 4 vCPUs (AMD EPYC), summing to 27 s.", "Together these used 6.3 vCPU-minutes."]}}